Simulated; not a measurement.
{"formula": "Sr2Ir3CuSn4", "space_group": "P-4m2", "property": "Mössbauer parameters", "of": {"nucleus": "119Sn"}, "method": {"name": "r²SCAN", "program": "dft", "known_error": "In our tests its isomer shifts missed 27 measured ones by 0.12 mm/s on average, and its splittings were typically a quarter off, and too large for tin(II)."}, "notes": ["The parameters are for atoms at rest. Velocities are for the γ ray of 23.87 keV. The splitting has the sign of eQVzz, for the excited level's tabulated quadrupole moment Q of −132 mb (Stone, IAEA, INDC(NDS)-0833, 2021). A site's number counts its element's sites in the structure's order.", "The isomer shift is against CaSnO₃ or SnO₂, from the density at the nucleus by a straight line that is fitted to the measured shifts of 27 sites. How well it ranks similar crystals hasn't been tested.", "Spin–orbit coupling is left out, which can move the gradients at and beside Ir and Sn. In our tests it moved some heavy elements' by next to nothing, and Bi's in Bi₂Se₃ by over half."], "values": {"sites": {"Sn1": {"isomer_shift_mm_per_s": 1.63, "quadrupole_splitting_mm_per_s": 0.48, "Vzz_1e21_V_per_m2": -5.76, "asymmetry": 0, "Vzz_axis": "along c"}, "Sn2": {"isomer_shift_mm_per_s": 1.64, "quadrupole_splitting_mm_per_s": 0.59, "Vzz_1e21_V_per_m2": -7.12, "asymmetry": 0, "Vzz_axis": "along c"}, "Sn3": {"isomer_shift_mm_per_s": 1.66, "quadrupole_splitting_mm_per_s": -0.69, "Vzz_1e21_V_per_m2": 8.29, "asymmetry": 0.18, "Vzz_axis": "at right angles to c"}}, "mean_isomer_shift_mm_per_s": 1.65}, "structure": {"cell": {"a": 4.587, "c": 10.653}, "sites": [["Sr", "2g", 0, 0.5, 0.2452], ["Ir", "1a", 0, 0, 0], ["Ir", "2g", 0, 0.5, 0.6292], ["Cu", "1b", 0.5, 0.5, 0], ["Sn", "1c", 0.5, 0.5, 0.5], ["Sn", "1d", 0, 0, 0.5], ["Sn", "2g", 0, 0.5, 0.8763]], "relaxed_in": "r²SCAN", "starting_structure": "a calculated one from the Alexandria database"}, "ground_state": {"method": "r²SCAN", "program": "dft", "energy_above_hull_meV_per_atom": 45, "magnetic_order": "none"}, "notes_on_the_results": {"notes": ["By Löwdin's projections, Sn1's valence shell holds 1.33 s and 2.63 p electrons, of which the p orbital along the axis of Vzz holds 0.96 electrons, and the two across it 0.83 each on average; Sn2's valence shell holds 1.33 s and 2.62 p electrons, of which the p orbital along the axis of Vzz holds 0.97 electrons, and the two across it 0.83 each on average; Sn3's valence shell holds 1.37 s and 2.92 p electrons, of which the p orbital along the axis of Vzz holds 1.01 electrons, and the two across it 0.96 each on average. These counts move charge from anions to cations, so they compare only between sites with like neighbours, and to about 0.03 electron. In our tests an imbalance of under 0.2 electron followed the gradient poorly. In a few test crystals an s electron was worth about +3.6 mm/s of shift, and a p electron −0.4."]}, "run_times": {"this_property": ["r²SCAN single point with electric field gradients (10 atoms, 1,800 k-points): 35 s on 16 vCPUs (AMD EPYC).", "r²SCAN single point with electric field gradients (10 atoms, 784 k-points): 50 s on 4 vCPUs (AMD EPYC).", "r²SCAN single point (10 atoms, 384 k-points): 47 s on 4 vCPUs (AMD EPYC).", "Together these used 16 vCPU-minutes."]}}